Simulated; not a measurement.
{"formula": "MgGaAlGe", "space_group": "R3m", "property": "electric field gradients and quadrupole couplings", "method": {"name": "r²SCAN", "program": "dft", "known_error": "In our tests on 74 crystals, 83 quadrupole couplings of various elements lay typically 10% from the measured ones, and within 25% four times in five, though small ones can be far off."}, "notes": ["The gradients are for atoms at rest. Vzz is the tensor's principal value of largest size. A coupling is the size of eQVzz/h, for the isotope's tabulated quadrupole moment Q (Stone, IAEA, INDC(NDS)-0833, 2021)."], "caution": "Some of these results are doubtful; see the notes after them.", "values": {"sites": {"Mg": {"Vzz_1e21_V_per_m2": -0.9, "asymmetry": 0.0, "isotope": "25Mg", "quadrupole_coupling_size_MHz": 4.32, "highest_NQR_line_MHz": 1.3}, "Ga": {"Vzz_1e21_V_per_m2": -3.96, "asymmetry": 0.0, "isotope": "69Ga", "quadrupole_coupling_size_MHz": 16.4, "highest_NQR_line_MHz": 8.18}, "Al": {"Vzz_1e21_V_per_m2": 0.65, "asymmetry": 0.0, "Vzz_axis": "along c", "isotope": "27Al", "quadrupole_coupling_size_MHz": 2.31, "highest_NQR_line_MHz": 0.692}, "Ge": {"Vzz_1e21_V_per_m2": 0.31, "asymmetry": 0.0, "isotope": "73Ge", "quadrupole_coupling_size_MHz": 1.46, "highest_NQR_line_MHz": 0.243}}}, "structure": {"cell": {"a": 3.997, "c": 17.772}, "sites": [["Mg", "3a", 0, 0, 0], ["Ga", "3a", 0, 0, 0.4273], ["Al", "3a", 0, 0, 0.8357], ["Ge", "3a", 0, 0, 0.569]], "relaxed_in": "r²SCAN", "starting_structure": "a calculated one from the Alexandria database"}, "ground_state": {"method": "r²SCAN", "program": "dft", "energy_above_hull_meV_per_atom": 113, "magnetic_order": "none"}, "notes_on_the_results": {"notes": ["By Löwdin's projections, Al's p orbital along the axis of Vzz holds 0.76 electrons, and the two across it 0.63 each on average. These counts move charge from anions to cations, so they compare only between sites with like neighbours, and to about 0.03 electron. In our tests an imbalance of under 0.2 electron followed the gradient poorly.", "At Mg, Ga and Ge, a coarser mesh of k-points may change the gradient by up to a quarter, or by 0.04 × 10²¹ V/m² where it is small."]}, "run_times": {"this_property": ["r²SCAN single point with electric field gradients (4 atoms, 12,544 k-points): 13 s on 16 vCPUs (AMD EPYC).", "r²SCAN single point with electric field gradients (4 atoms, 5,324 k-points): 51 s on 4 vCPUs (Intel Xeon).", "r²SCAN single point (4 atoms, 2,916 k-points): 33 s on 4 vCPUs (Intel Xeon).", "Together these used 9.1 vCPU-minutes."]}}